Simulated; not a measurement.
{"formula": "Cs2CdCrCl6", "space_group": "I4/mmm", "property": "magnetic ground state among collinear orders", "method": {"name": "r²SCAN+U+rVV10 (U = 1 eV on Cr)", "program": "dft", "known_error": "On oxides and halides with a U in our tests, it told rightly whether a magnet has a net moment or is an antiferromagnet in 158 of 184, missed measured ordered moments by 0.3 μB on average, and gave an order to 10 of 11 that really have none. Its competing phases and elements may have used any of our builds. Put on one zero, their energies agreed within 0.13 meV per atom in nine of ten, but about one magnetic run in fifty ended in another state."}, "notes": ["The moments are spins alone, and a site's is that within a sphere whose radius is about 0.4 of its atom's shortest bond.", "In our tests on five chlorides and bromides, the gap in r²SCAN with a U was up to 1.5 eV too narrow.", "With a U, an order of the d orbitals can distort a crystal far more than it really does."], "caution": "Some of these results are doubtful; see the notes after them.", "values": {"magnetic_order": "ferromagnetic", "kind_of_order_is_decided_in_this_method": true, "net_moment_μB_per_formula_unit": 4.0, "magnetisation_T": 0.17, "site_moments_μB": {"Cr": 3.45}, "list_of_orders": [{"order": "parallel spins", "energy_meV_per_magnetic_atom": 0}, {"order": "spins opposed in half of the Cr–Cr pairs at 7.21 Å and 1/4 at 7.33 Å", "energy_meV_per_magnetic_atom": 3.5}, {"order": "spins opposed in half of the Cr–Cr pairs at 7.21 Å and half at 7.33 Å", "energy_meV_per_magnetic_atom": 6.3}, {"order": "spins opposed in all of the Cr–Cr pairs at 7.21 Å and half at 7.33 Å", "energy_meV_per_magnetic_atom": 6.9}]}, "structure": {"cell": {"a": 7.211, "c": 10.519}, "sites": [["Cs", "4d", 0, 0.5, 0.25], ["Cd", "2a", 0, 0, 0], ["Cr", "2b", 0, 0, 0.5], ["Cl", "4e", 0, 0, 0.2383], ["Cl", "8h", 0.2638, 0.2638, 0]], "relaxed_in": "r²SCAN+U+rVV10 (U = 1 eV on Cr)", "starting_structure": "a calculated one from the Alexandria database"}, "ground_state": {"method": "r²SCAN+U+rVV10", "program": "dft", "energy_above_hull_meV_per_atom": 7}, "notes_on_the_results": {"notes": ["By their coarse meshes of k-points, the list's energies can be several meV off.", "The crystal's relaxation began in space group Fm-3m with 10 atoms in the primitive cell, and didn't keep that symmetry.", "This is the lowest state found from five collinear starts. The list's distances and energies, per Cr, are from rougher runs with fewer k-points, on the structure relaxed from parallel spins. With the full k-points, and relaxed only where that promised a gain, the best other state of short period (spins opposed in half of the pairs at 7.21 Å and half at 7.33 Å) lies 6.3 meV per Cr higher. An order that turns over less often, as with two layers up and two down, or unevenly, as with one spin in four, lies closer to parallel spins, at +3.4 meV per Cr with the full k-points, but isn't counted as the best other state. The gap depends on the magnetic order: on the k-points of the final runs in r²SCAN+U+rVV10, an order with opposed spins at +6.3 meV per Cr has a gap about 0.4 eV wider than the given order's. The list leaves out further states, from +13.9 up.", "The electrons with a U may settle in several states, and this is the lowest that a search found in this cell. The orbitals with a U have less symmetry than the starting structure, and the atoms were free to follow."]}}